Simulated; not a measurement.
{"formula": "Ca4MgAu", "space_group": "F-43m", "property": "vacancy", "of": {"defect": "Au vacancy", "charge": 0}, "method": {"name": "r²SCAN supercell, relaxed in a fixed cell", "program": "dft", "known_error": "In 25 pure metals the vacancy's energy was 0.3 eV from the measured one on average and up to 1.1 eV off; no alloy or metallic compound was checked, and of magnetic compounds only two oxides, whose O vacancies were 0.3 and 0.9 eV too high."}, "notes": ["It is in a supercell of 48 atoms that repeats every 10.3 Å.", "Its cell was run without spin, so no moment was looked for.", "In the compound the chemical potential of Au is at most its element's, and wherever it is lower, the vacancy costs less by as much.", "The values leave out spin–orbit coupling."], "structure": {"cell": {"a": 14.633}, "sites": [["Ca", "16e", 0.0969, 0.0969, 0.0969], ["Ca", "24f", 0.3094, 0, 0], ["Ca", "24g", 0.5556, 0.25, 0.25], ["Mg", "16e", 0.3273, 0.3273, 0.3273], ["Au", "16e", 0.8902, 0.8902, 0.8902]], "relaxed_in": "r²SCAN", "starting_structure": "a calculated one from the Materials Cloud three-dimensional crystals database, as copied in the data set Massive Atomic Diversity"}, "values": {"formation_energy_with_its_atom_put_in_its_element_eV": 2.1, "the_same_with_no_atom_moved_eV": 2.16, "element_as": "fcc Au (space group Fm-3m)", "change_of_net_moment_muB": null}, "ground_state": {"method": "r²SCAN", "program": "dft", "energy_above_hull_meV_per_atom": 0, "magnetic_order": "none"}, "notes_on_the_results": {"notes": ["Relaxing moves the nearest atoms: 6 Ca by under 0.01 Å on average.", "A learned potential (PET-OMat) gave DFT its first guess, and found no other low minimum by pushing the atoms around this vacancy."]}, "run_times": {"this_property": ["The learned potential PET-OMat, relaxations of a supercell with a vacancy (47 atoms, 1 defect position): 31 s on 16 vCPUs (Intel Xeon).", "r²SCAN relaxation in a fixed cell, 2 runs (16 k-points, 4 steps): 44 s (48 atoms) and 61 s (47 atoms) on 16 vCPUs (Intel Xeon).", "r²SCAN single point, 2 runs (24 atoms): 16 s (32 k-points) and 61 s (6×6×6 k-mesh) on 4 vCPUs.", "r²SCAN single point, 2 runs (47 atoms): 51 s (16 k-points) and 3.3 min (108 k-points) on 16 vCPUs (Intel Xeon).", "Together these used 1.8 vCPU-hours.", "Its runs, timed or not, include those on the perfect crystal, but not any shared ones behind its element's energy."]}}